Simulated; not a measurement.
{"formula": "La2Co2SnC", "space_group": "Immm", "property": "magnetic ordering temperature, exchange couplings and magnons", "method": {"name": "r²SCAN linear response, with a classical Monte Carlo", "program": "The DFT code and UppASD 6.0.2"}, "notes": ["The spins are turned slightly, with all the electrons free to relax, and the energy is mapped on E = −Σ J e·e over pairs of unit vectors, so a positive J favours parallel spins.", "The model leaves out anisotropy, which can hold a collinear order against a small gain.", "The Curie–Weiss temperature is much rougher than an ordering temperature, and can have the wrong sign where couplings compete.", "A coupling's neighbours are the number of such pairs that an atom of its first site has, on average.", "The values leave out spin–orbit coupling.", "The remaining notes are on the crystal's structure and ground state.", "r²SCAN puts the magnetic metals Cr, Fe and Co too low in energy beside many of their compounds, so one that has been made can seem unstable, most of all where that element is among its competing phases.", "r²SCAN can give a metal moments that are too large, or that the real one lacks, and can choose the wrong order."], "caution": "Some of these results are doubtful; see the notes after them.", "values": {"neel_temperature_K": null, "mean_field_temperature_K": null, "curie_weiss_temperature_K": -4.8, "model_keeps_the_order": false, "magnon_bandwidth_meV": null, "mean_spins_with_what_they_induce_μB": {"Co": 0.72}, "chief_couplings": [{"pair": "Co–Co", "distance_Å": 2.68, "neighbours": 1, "spins": "parallel", "J_meV": 41.2}, {"pair": "Co–Co", "distance_Å": 3.5, "neighbours": 1, "spins": "opposed", "J_meV": -44.8}, {"pair": "Co–Co", "distance_Å": 4.38, "neighbours": 2, "spins": "parallel", "J_meV": -3.1}, {"pair": "Co–Co", "distance_Å": 5.13, "neighbours": 2, "spins": "parallel", "J_meV": 6.0}, {"pair": "Co–Co", "distance_Å": 5.61, "neighbours": 2, "spins": "opposed", "J_meV": -2.5}, {"pair": "Co–Co", "distance_Å": 5.87, "neighbours": 8, "spins": "half opposed", "J_meV": -2.0}, {"pair": "Co–Co", "distance_Å": 6.18, "neighbours": 2, "spins": "opposed", "J_meV": 4.3}]}, "structure": {"cell": {"a": 4.379, "b": 6.179, "c": 8.98}, "sites": [["La", "4i", 0, 0, 0.3096], ["Co", "4g", 0, 0.2169, 0], ["Sn", "2b", 0, 0.5, 0.5], ["C", "2d", 0.5, 0, 0.5]], "relaxed_in": "r²SCAN", "starting_structure": "a calculated one, made by putting other elements into a structure from the Materials Project or the Crystallography Open Database and relaxing it with the learned potential PET-OMat"}, "ground_state": {"method": "r²SCAN", "program": "dft", "energy_above_hull_meV_per_atom": 108, "magnetic_order": "antiferromagnetic"}, "notes_on_the_results": {"notes": ["The state that began with all its spins parallel has moments of quite other sizes, and lies 21 meV per spin above this order in r²SCAN, which is far less than in the model. So its spins don't follow the model, and none of these values can be relied on.", "In this calculation it is a metal.", "All of one atom's couplings add up to: Co +90.2 meV. In such a sum each counts as positive where it favours this order. The model fades them out between 12 and 24 Å, and each sum is of the faded ones, though the chief couplings are given whole. In the model, parallel spins lie 45 meV per spin above this order, with the structure held.", "Cooled in UppASD, the model ends in a spiral or canted state, 0.85 meV per spin below this order. That gain is 1.9% of the cooled state's energy. In that state the Co–Co pairs at 5.87 Å that are parallel in this order have a mean cosine of −0.22, and the Co–Co pairs at 5.87 Å that are opposed in this order have a mean cosine of −0.22.", "In a classical Monte Carlo (UppASD) the cooled state orders at 136 K, against 352 K in mean field. Since that state isn't the collinear order that was calculated, neither of its temperatures is given as a value. Couplings from small turns may not hold so far from the calculated order, so they suggest only that turning some spins would lower it. Moments this small change their size as they turn, which the model leaves out, so the temperatures may be wrong by a factor of two or more.", "The response is on a k-mesh of 400 points, with a smearing of 0.1 eV.", "A metal's distant couplings converge slowly. In our test on 142 metals of up to 16 atoms, by the force theorem, a k-mesh 1.5 times as fine, with the couplings faded out by 36 Å, changed the mean-field temperature by a median 1%. It changed those stiffnesses and magnon speeds that we would give as values by a median 3%, and one in ten by over 14%, and it reversed the order's stability against small turns in 9 of the metals."]}, "run_times": {"this_property": ["r²SCAN single point (12 atoms, 72 k-points, spin-polarised, light settings): 12 s on 4 vCPUs (Intel Xeon).", "r²SCAN single point with exchange couplings (12 atoms, 400 k-points, spin-polarised): 14 min on 16 vCPUs (Intel Xeon).", "UppASD, classical Heisenberg Monte Carlo temperature scan with the model's ground state (4 spins and 1,904 couplings per cell, supercells of some thousands of spins): 8.5 min on 2 vCPUs (AMD EPYC).", "Together these used 4.1 vCPU-hours."]}}